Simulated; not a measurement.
{"formula": "PdAu", "space_group": "P4/mmm", "property": "electric field gradients and quadrupole couplings", "method": {"name": "r²SCAN", "program": "our DFT code", "known_error": "These runs use's own PAW data, which differ from the ground state's."}, "notes": ["The gradients are for atoms at rest. Vzz is the tensor's principal value of largest size. A coupling is the size of eQVzz/h, for the isotope's tabulated quadrupole moment Q (Stone, IAEA, INDC(NDS)-0833, 2021).", "Spin–orbit coupling is left out, which can move the gradients at and beside Au. In our tests it moved some heavy elements' by next to nothing, and Bi's in Bi₂Se₃ by over half."], "caution": "Some of these results are doubtful; see the notes after them.", "values": {"sites": {"Pd": {"Vzz_1e21_V_per_m2": -2.51, "asymmetry": 0.0, "isotope": "105Pd", "quadrupole_coupling_size_MHz": 40.0, "highest_NQR_line_MHz": 12.0}, "Au": {"Vzz_1e21_V_per_m2": -0.92, "asymmetry": 0.0, "Vzz_axis": "along c", "isotope": "197Au", "quadrupole_coupling_size_MHz": 12.2, "highest_NQR_line_MHz": 6.09}}}, "structure": {"cell": {"a": 2.842, "c": 4.002}, "sites": [["Pd", "1a", 0, 0, 0], ["Au", "1d", 0.5, 0.5, 0.5]], "relaxed_in": "r²SCAN", "starting_structure": "a calculated one from the Alexandria database"}, "ground_state": {"method": "r²SCAN", "program": "our DFT code", "energy_above_hull_meV_per_atom": 16, "magnetic_order": "none"}, "notes_on_the_results": {"notes": ["By Löwdin's projections in our DFT code, Au's d orbitals hold 9.73 electrons, and dxy + dx²−y² − (dxz + dyz)/2 − dz² is −0.01, with z along the axis of Vzz. These counts move charge from anions to cations, so they compare only between sites with like neighbours, and to about 0.03 electron. A positive imbalance makes Vzz more positive, but uneven p orbitals, which aren't counted, often outweigh it.", "The gradient at Pd is what is left of large parts that cancel. In our repeats of gradients over 0.3 × 10²¹ V/m² that passed our other checks, our DFT code's and VASP's sizes differed by over a quarter at 3 of 36 sites of Pd.", "The gradient at Au is less sure than the known error says. Those of linear gold(I) were 11 to 38% too small, and those of square-planar gold(III) up to 1.9 mm/s off, most of all where the measured one is near zero.", "At Pd, a coarser mesh of k-points may change the gradient by up to a quarter, or by 0.04 × 10²¹ V/m² where it is small.", "The remaining notes are on the crystal's structure and ground state.", "The crystal lies 16 meV per atom above another structure of this formula, one from our own calculations in space group I4_1/amd."]}, "run_times": {"this_property": ["Our DFT code, r²SCAN single point with electric field gradients (2 atoms, 29,792 k-points): 41 s on 4 vCPUs (Intel Xeon).", "Our DFT code, r²SCAN single point with electric field gradients on a coarser k-mesh as a check (2 atoms, 12,000 k-points): 20 s on 4 vCPUs (Intel Xeon).", "Our DFT code, r²SCAN single point (2 atoms, 6,358 k-points): 20 s on 4 vCPUs (Intel Xeon).", "Together these used 5.4 vCPU-minutes."]}}